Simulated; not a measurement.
{"formula": "Ba4Ag2O", "space_group": "I4/mmm", "property": "plasma frequency and Fermi velocity", "method": {"name": "r²SCAN", "program": "The DFT code and BoltzTraP2 26.3.1", "known_error": "In our tests on 28 metals, its plasma frequencies missed the measured ones by 13% in the median and were mostly too high, most of all in the magnets Fe and FeSn, at 1.7 and 2.6 times the measured."}, "notes": ["BoltzTraP2 interpolated the bands from 525 irreducible k-points. The sums over the Fermi surface are at 300 K, without spin–orbit coupling. The plasma frequency is Drude's, unscreened. All electrons are taken to have one mean free path λ, which isn't calculated. Correlations that make electrons heavier are left out."], "values": {"plasma_frequency_eV": 2.32, "rms_fermi_velocity_1e5_m_per_s": 3.18, "resistivity_times_mean_free_path_1e-16_ohm_m2": 30.9, "lowest_plasma_frequency_eV": 1.74, "highest_plasma_frequency_eV": 2.57, "resistivity_times_mean_free_path_along_best_axis_1e-16_ohm_m2": 25.8, "resistivity_times_mean_free_path_along_worst_axis_1e-16_ohm_m2": 51.3}, "structure": {"cell": {"a": 5.328, "c": 17.415}, "sites": [["Ba", "4c", 0, 0.5, 0], ["Ba", "4e", 0, 0, 0.1749], ["Ag", "4e", 0, 0, 0.368], ["O", "2a", 0, 0, 0]], "relaxed_in": "r²SCAN", "starting_structure": "a calculated one from the Alexandria database"}, "ground_state": {"method": "r²SCAN", "program": "dft", "energy_above_hull_meV_per_atom": 61, "magnetic_order": "none"}, "notes_on_the_results": {"notes": ["The plasma frequency is 2.57 eV in the ab plane and 1.74 along c, with a root mean square of 2.32. On their own k-mesh, these sums have 0.72 states per eV and atom at the Fermi level.", "The resistivity times λ is 25.8 × 10⁻¹⁶ Ω m² in the ab plane and 51.3 along c, with a harmonic mean of 30.9.", "The remaining notes are on the crystal's structure and ground state.", "Another structure of this formula, one from Alexandria in space group P2_1/m, lies 22 meV per atom below the crystal."]}, "run_times": {"this_property": ["r²SCAN single point with band energies, 2 runs (7 atoms, 243 k-points): 22 s (bands at 38 k-points) and 24 s (bands at 100 k-points) on 4 vCPUs (Intel Xeon).", "r²SCAN single point with band energies, 5 runs (7 atoms, 243 k-points): from 8 s (bands at 525 k-points) to 12 s (bands at 320 k-points) on 16 vCPUs, summing to 50 s.", "BoltzTraP2, band interpolation and Boltzmann transport, 4 runs (7 atoms, 5 bands): from 3 s (38 irreducible k-points) to 5 s (525 irreducible k-points) on 4 vCPUs (AMD EPYC), summing to 16 s.", "Together these used 17 vCPU-minutes."]}}